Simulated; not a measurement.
{"material": "NiAl(110) on LiAlO₂(100) (γ-LiAlO₂ structure)", "family": "metal films on oxides and halides", "design": {"metal": "NiAl(110)", "substrate": "LiAlO2(100)"}, "interface": "NiAl(110) on LiAlO₂(100) (γ-LiAlO₂ structure)", "metal_structure": "caesium chloride", "model": "A clean film on a clean face, at 0 K. It is strained to a common cell with at least six of its atoms to a layer, and never to a smaller one or a multiple of that, even where the two lattices match, so it usually meets the face at many different sites. The work of adhesion is the work to part them, or twice the metal's surface energy if that is less. The contact angle follows from it by the Young–Dupré equation.", "method": "r²SCAN+rVV10 with PAW, in the DFT code. The learned potential PET-MAD searched for the face's reconstruction and the film's placing, and DFT relaxed the lowest that it found, with the ceramic's lower half held and the film's outer layers rigid. There is no dipole correction. The search had left different reconstructions on the slab's top and its underside, and the film was laid on each. The first is the top's, and the second is the underside's, copied to the top. The work is counted from the more stable interface, which is the second, to the lower of the two bare slabs and of the two free films. The structures, the distances and the work before the sides relax are that interface's. The ceramic's surface energy is that of a slab with the lower of those two reconstructions on both sides, by r²SCAN+rVV10, with its own PAW datasets and a smooth cutoff centred on 540 eV. Each material's crystal, the ceramic's surface energy and the metal's were calculated once beforehand, and aren't among this design's timed runs. The crystals are from the DFT code, and a surface energy whose method isn't given above is from the DFT code.", "check_against_measurements": {"summary": "The work of adhesion was compared with published wetting, mostly read at second hand (Harding 1970, Ogino 1973, Li 1992, Gladkikh 2015, and others). Nearly all is of liquid drops, whose works were divided by 0.78, the median ratio of the liquids' measured tensions to the calculated surface energies. On 46 pairs, changes were 0.73 J/m² off, against 0.84 for predicting none, but changes of substrate alone were no better than predicting none, and Fe, Co and Ni on silica came out about 1 J/m² too low. So the least change is supported only for a change of metal. A single contact angle, fitted to all pairs, does better, at 0.60. Pairs that reacted in the laboratory were left out, though some are allowed here, such as Ti on MgO. The angle was not scored, and the height and the barrier are unchecked. Three pairs that were found later, on Y₂O₃ and BaTiO₃, were missed by 0.4 to 0.6 J/m², and leave those figures nearly as they are. Only 16 of the listed crystals were compared, so the rest are unchecked, as are films of Sb, Bi and compounds.", "properties": {"work of adhesion": {"bar": "missed, with an error in a change of 0.73 J/m² where at most 0.45 was allowed, and 73% of signs right where 80% were needed", "least_change_taken_as_resolved": "0.8 J/m²"}}, "failed": {"a work of adhesion's change between two substrates": "an error in a change of 0.68 J/m², against a bar of 0.45 and 0.60 for predicting no change"}}, "warnings": ["The film is perfectly ordered, and none of its elements is let gather at a face. Its contact angle is only formal."], "caution": "Some of these results are doubtful; see the notes after them.", "work_of_adhesion_J_per_m2": 0.75, "work_to_part_J_per_m2": 0.75, "work_to_part_before_sides_relax_J_per_m2": 2.16, "work_to_part_by_PET_MAD_J_per_m2": null, "given_back_as_sides_relax_J_per_m2": {"film": 0.21, "ceramic": 1.2}, "contact_angle_degrees": 129, "metal_surface_energy_J_per_m2": 2.0, "ceramic_surface_energy_mean_of_both_faces_J_per_m2": 1.15, "first_layer_above_highest_ceramic_atom_angstrom": 2.0, "first_layer_to_nearest_ceramic_atom": {"Al–O": {"least_angstrom": 1.82, "mean_angstrom": 2.67, "film_atoms": 11, "film_atoms_near_the_least": 4, "near_means_within_angstrom": 0.35}, "Al–Al": {"least_angstrom": 2.68, "mean_angstrom": 3.05, "film_atoms": 11, "film_atoms_near_the_least": 6, "near_means_within_angstrom": 0.35}, "Al–Li": {"least_angstrom": 2.81, "mean_angstrom": 3.14, "film_atoms": 11, "film_atoms_near_the_least": 6, "near_means_within_angstrom": 0.35}, "Ni–O": {"least_angstrom": 2.05, "mean_angstrom": 3.03, "film_atoms": 11, "film_atoms_near_the_least": 1, "near_means_within_angstrom": 0.35}, "Ni–Al": {"least_angstrom": 2.51, "mean_angstrom": 3.17, "film_atoms": 11, "film_atoms_near_the_least": 4, "near_means_within_angstrom": 0.35}, "Ni–Li": {"least_angstrom": 2.63, "mean_angstrom": 3.35, "film_atoms": 11, "film_atoms_near_the_least": 2, "near_means_within_angstrom": 0.35}}, "in_the_top_angstrom_of_a_cell_of_the_bare_face": "4 O, 2 Li and 2 Al, for the reconstruction under the film", "area_angstrom2": 128.2, "film_principal_strains": [0.0215, -0.0116], "angle_as_laid_between_film_shortest_in_plane_bond_and_face_shortest_repeat_degrees": 42.3, "k_mesh": [3, 3, 1], "electron_barrier_with_HSE06_edges_eV": 2.9, "ceramic_HSE06_gap_on_its_mesh_eV": 6.6, "barrier_range_over_the_middle_atoms_eV": 0.69, "barrier_definition": "The bulk's HSE06 conduction edge, lined up on the electrostatic potential at the slab's middle atoms, less the slab's r²SCAN+rVV10 Fermi level. The range is the span of those atoms' line-ups. That span is between single sites of a thin, relaxed slab, and isn't the mean's error. In 173 test designs the innermost atoms alone moved the mean by at most about 0.25 eV.", "crystals": ["LiAlO₂ is indexed in P41212, with a = 5.143 Å, c = 6.233 Å, as DFT relaxed it. It started from the Crystallography Open Database's entry 4002659, which PET-MAD relaxed first.", "NiAl is indexed in Pm-3m, with a = 2.857 Å, as DFT relaxed it. It started from the Crystallography Open Database's entry 9008802, which PET-MAD relaxed first."], "structure_relaxed_by_PET_MAD": {"cell_angstrom": [[10.285, 6.233, 0.0], [-10.285, 6.233, 0.0], [0.0, 0.0, 27.789]], "elements": ["O", "O", "O", "O", "Al", "Al", "Al", "Al", "Li", "Li", "Li", "Li", "O", "O", "O", "O", "O", "O", "O", "O", "Li", "Li", "Li", "Li", "Al", "Al", "Al", "Al", "O", "O", "O", "O", "O", "O", "O", "O", "Al", "Al", "Al", "Al", "Li", "Li", "Li", "Li", "O", "O", "O", "O", "O", "O", "O", "O", "Li", "Li", "Li", "Li", "Al", "Al", "Al", "Al", "O", "O", "O", "O", "O", "O", "O", "O", "Al", "Al", "Al", "Al", "Li", "Li", "Li", "Li", "O", "O", "O", "O", "O", "O", "O", "O", "Li", "Li", "Li", "Li", "Al", "Al", "Al", "Al", "O", "O", "O", "O", "O", "O", "O", "O", "Al", "Al", "Al", "Al", "Li", "Li", "Li", "Li", "O", "O", "O", "O", "O", "O", "O", "O", "Li", "Li", "Li", "Li", "Al", "Al", "Al", "Al", "O", "O", "O", "O", "Al", "Al", "Al", "Al", "Al", "Al", "Al", "Al", "Al", "Al", "Al", "Ni", "Ni", "Ni", "Ni", "Ni", "Ni", "Ni", "Ni", "Ni", "Ni", "Ni", "Al", "Al", "Al", "Al", "Al", "Al", "Al", "Al", "Al", "Al", "Al", "Ni", "Ni", "Ni", "Ni", "Ni", "Ni", "Ni", "Ni", "Ni", "Ni", "Ni", "Al", "Al", "Al", "Al", "Al", "Al", "Al", "Al", "Al", "Al", "Al", "Ni", "Ni", "Ni", "Ni", "Ni", "Ni", "Ni", "Ni", "Ni", "Ni", "Ni", "Al", "Al", "Al", "Al", "Al", "Al", "Al", "Al", "Al", "Al", "Al", "Ni", "Ni", "Ni", "Ni", "Ni", "Ni", "Ni", "Ni", "Ni", "Ni", "Ni"], "positions_angstrom": [[-1.586, 10.944, 5.5], [3.556, 4.711, 5.5], [-6.729, 4.711, 5.5], [-1.586, 4.711, 5.5], [-3.351, 7.705, 5.856], [1.791, 1.472, 5.856], [1.791, 7.705, 5.856], [6.934, 7.705, 5.856], [6.914, 4.626, 5.553], [1.772, 4.626, 5.553], [1.772, 10.859, 5.553], [-3.371, 4.626, 5.553], [-1.681, 7.628, 5.662], [-6.823, 7.628, 5.662], [3.462, 7.628, 5.662], [-1.681, 1.396, 5.662], [-4.282, 6.294, 5.994], [-9.425, 6.294, 5.994], [0.86, 6.294, 5.994], [6.003, 6.294, 5.994], [-0.928, 9.353, 5.992], [4.214, 3.12, 5.992], [4.214, 9.353, 5.992], [-0.928, 3.12, 5.992], [-0.912, 6.111, 6.153], [-6.055, 6.111, 6.153], [4.23, 6.111, 6.153], [9.373, 6.111, 6.153], [-4.086, 9.188, 6.252], [1.057, 2.955, 6.252], [1.057, 9.188, 6.252], [-4.086, 2.955, 6.252], [9.26, 6.112, 7.959], [4.117, 6.112, 7.959], [-6.168, 6.112, 7.959], [-1.026, 6.112, 7.959], [-4.287, 9.37, 8.02], [0.855, 3.137, 8.02], [0.855, 9.37, 8.02], [-4.287, 3.137, 8.02], [-4.254, 6.19, 8.099], [-9.396, 6.19, 8.099], [0.889, 6.19, 8.099], [6.032, 6.19, 8.099], [-0.87, 9.458, 8.186], [4.273, 3.225, 8.186], [4.273, 9.458, 8.186], [-0.87, 3.225, 8.186], [6.861, 4.545, 8.563], [1.718, 4.545, 8.563], [1.718, 10.778, 8.563], [-3.424, 4.545, 8.563], [-1.612, 7.791, 8.671], [-6.755, 7.791, 8.671], [3.53, 7.791, 8.671], [-1.612, 1.558, 8.671], [-1.671, 10.908, 8.729], [3.472, 4.675, 8.729], [-6.813, 4.675, 8.729], [-1.671, 4.675, 8.729], [-3.638, 7.921, 8.777], [1.504, 1.688, 8.777], [1.504, 7.921, 8.777], [6.647, 7.921, 8.777], [-1.482, 11.029, 10.496], [3.594, 4.798, 10.489], [-6.648, 4.795, 10.491], [-1.503, 4.81, 10.492], [-3.465, 7.756, 10.53], [1.698, 1.534, 10.533], [1.644, 7.82, 10.566], [6.808, 7.765, 10.529], [6.808, 4.662, 10.75], [1.624, 4.68, 10.628], [1.634, 10.894, 10.615], [-3.482, 4.631, 10.676], [-1.72, 7.682, 10.761], [-6.842, 7.648, 10.699], [3.388, 7.688, 10.728], [-1.727, 1.408, 10.731], [-4.254, 6.322, 11.146], [-9.396, 6.339, 11.144], [0.831, 6.384, 11.154], [5.929, 6.362, 11.064], [-0.953, 9.377, 11.296], [4.167, 3.115, 11.207], [4.208, 9.349, 11.222], [-0.916, 3.112, 11.166], [-0.915, 6.23, 11.334], [-6.004, 6.222, 11.27], [4.187, 6.231, 11.279], [9.426, 6.222, 11.295], [-4.143, 9.13, 11.346], [1.093, 2.951, 11.356], [1.062, 9.233, 11.476], [-4.068, 2.922, 11.416], [9.273, 6.181, 13.056], [4.031, 6.113, 13.041], [-6.201, 6.148, 13.026], [-1.113, 6.094, 13.096], [-4.254, 9.438, 13.077], [0.897, 3.123, 13.109], [0.916, 9.324, 13.26], [-4.278, 3.049, 13.179], [-9.37, 6.252, 13.359], [6.005, 6.233, 13.019], [-4.164, 6.253, 13.344], [0.974, 6.26, 13.214], [-0.815, 9.616, 13.495], [4.273, 3.248, 13.267], [4.262, 9.514, 13.251], [-0.87, 3.218, 13.157], [6.928, 4.684, 13.21], [1.751, 4.557, 13.628], [1.82, 10.714, 13.993], [-3.393, 4.492, 13.654], [-1.629, 7.831, 13.895], [-6.902, 7.79, 13.668], [3.366, 7.83, 13.703], [-1.815, 1.594, 13.478], [-1.77, 11.077, 13.9], [3.483, 4.684, 13.928], [-6.713, 4.747, 13.91], [-1.651, 4.603, 13.871], [-3.531, 8.339, 14.267], [1.462, 1.737, 14.043], [1.483, 7.883, 14.049], [6.49, 7.785, 14.024], [4.037, 14.981, 16.273], [-2.518, 17.814, 16.356], [-3.432, 21.666, 15.918], [1.272, 14.306, 15.861], [0.243, 18.319, 16.253], [-0.678, 22.253, 16.207], [3.192, 18.932, 16.28], [2.058, 22.925, 16.049], [6.013, 19.566, 15.704], [-5.296, 17.194, 16.308], [-1.545, 13.789, 16.316], [-7.075, 18.876, 16.296], [-3.392, 15.529, 16.388], [-4.432, 19.456, 16.382], [0.192, 12.078, 16.378], [-0.723, 16.109, 16.246], [-1.535, 20.014, 16.466], [2.218, 16.696, 16.261], [1.263, 20.546, 16.098], [4.961, 17.261, 16.237], [4.033, 21.214, 16.31], [7.801, 17.729, 16.275], [-5.793, 19.19, 18.294], [-2.021, 15.78, 18.286], [-2.996, 19.757, 18.29], [-8.581, 18.622, 18.208], [0.768, 16.343, 18.202], [-0.108, 20.317, 18.256], [3.574, 16.921, 18.251], [2.618, 20.89, 18.204], [6.36, 17.49, 18.222], [-4.856, 15.211, 18.244], [9.158, 18.042, 18.298], [2.602, 14.649, 18.219], [-3.921, 17.481, 18.321], [5.469, 15.237, 18.214], [-0.128, 14.092, 18.248], [-1.088, 18.054, 18.344], [-2.068, 22.005, 18.233], [1.717, 18.614, 18.25], [0.771, 22.579, 18.212], [4.527, 19.194, 18.291], [-6.752, 16.915, 18.277], [7.272, 19.733, 18.224], [4.037, 14.933, 20.268], [-2.508, 17.766, 20.268], [-3.443, 21.733, 20.268], [1.232, 14.366, 20.268], [0.297, 18.333, 20.268], [-0.638, 22.299, 20.268], [3.102, 18.9, 20.268], [2.167, 22.866, 20.268], [5.908, 19.466, 20.268], [-5.313, 17.2, 20.268], [-1.573, 13.8, 20.268], [-7.183, 18.9, 20.268], [-3.443, 15.5, 20.268], [-4.378, 19.466, 20.268], [0.297, 12.1, 20.268], [-0.638, 16.066, 20.268], [-1.573, 20.033, 20.268], [2.167, 16.633, 20.268], [1.232, 20.599, 20.268], [4.972, 17.2, 20.268], [4.037, 21.166, 20.268], [7.778, 17.766, 20.268], [-5.78, 19.183, 22.289], [-2.04, 15.783, 22.289], [-2.975, 19.749, 22.289], [-8.586, 18.616, 22.289], [0.765, 16.35, 22.289], [-0.17, 20.316, 22.289], [3.57, 16.916, 22.289], [2.635, 20.883, 22.289], [6.375, 17.483, 22.289], [-4.845, 15.216, 22.289], [9.18, 18.05, 22.289], [2.635, 14.65, 22.289], [-3.91, 17.483, 22.289], [5.44, 15.216, 22.289], [-0.17, 14.083, 22.289], [-1.105, 18.05, 22.289], [-2.04, 22.016, 22.289], [1.7, 18.616, 22.289], [0.765, 22.583, 22.289], [4.505, 19.183, 22.289], [-6.715, 16.916, 22.289], [7.31, 19.75, 22.289]]}, "structure_relaxed_by_DFT": {"cell_angstrom": [[10.285, 6.233, 0.0], [-10.285, 6.233, 0.0], [0.0, 0.0, 27.789]], "elements": ["O", "O", "O", "O", "Al", "Al", "Al", "Al", "Li", "Li", "Li", "Li", "O", "O", "O", "O", "O", "O", "O", "O", "Li", "Li", "Li", "Li", "Al", "Al", "Al", "Al", "O", "O", "O", "O", "O", "O", "O", "O", "Al", "Al", "Al", "Al", "Li", "Li", "Li", "Li", "O", "O", "O", "O", "O", "O", "O", "O", "Li", "Li", "Li", "Li", "Al", "Al", "Al", "Al", "O", "O", "O", "O", "O", "O", "O", "O", "Al", "Al", "Al", "Al", "Li", "Li", "Li", "Li", "O", "O", "O", "O", "O", "O", "O", "O", "Li", "Li", "Li", "Li", "Al", "Al", "Al", "Al", "O", "O", "O", "O", "O", "O", "O", "O", "Al", "Al", "Al", "Al", "Li", "Li", "Li", "Li", "O", "O", "O", "O", "O", "O", "O", "O", "Li", "Li", "Li", "Li", "Al", "Al", "Al", "Al", "O", "O", "O", "O", "Al", "Al", "Al", "Al", "Al", "Al", "Al", "Al", "Al", "Al", "Al", "Ni", "Ni", "Ni", "Ni", "Ni", "Ni", "Ni", "Ni", "Ni", "Ni", "Ni", "Al", "Al", "Al", "Al", "Al", "Al", "Al", "Al", "Al", "Al", "Al", "Ni", "Ni", "Ni", "Ni", "Ni", "Ni", "Ni", "Ni", "Ni", "Ni", "Ni", "Al", "Al", "Al", "Al", "Al", "Al", "Al", "Al", "Al", "Al", "Al", "Ni", "Ni", "Ni", "Ni", "Ni", "Ni", "Ni", "Ni", "Ni", "Ni", "Ni", "Al", "Al", "Al", "Al", "Al", "Al", "Al", "Al", "Al", "Al", "Al", "Ni", "Ni", "Ni", "Ni", "Ni", "Ni", "Ni", "Ni", "Ni", "Ni", "Ni"], "positions_angstrom": [[-1.586, 10.944, 5.5], [3.556, 4.711, 5.5], [-6.729, 4.711, 5.5], [-1.586, 4.711, 5.5], [-3.351, 7.705, 5.856], [1.791, 1.472, 5.856], [1.791, 7.705, 5.856], [6.934, 7.705, 5.856], [6.914, 4.626, 5.553], [1.772, 4.626, 5.553], [1.772, 10.859, 5.553], [-3.371, 4.626, 5.553], [-1.681, 7.628, 5.662], [-6.823, 7.628, 5.662], [3.462, 7.628, 5.662], [-1.681, 1.396, 5.662], [-4.282, 6.294, 5.994], [-9.425, 6.294, 5.994], [0.86, 6.294, 5.994], [6.003, 6.294, 5.994], [-0.928, 9.353, 5.992], [4.214, 3.12, 5.992], [4.214, 9.353, 5.992], [-0.928, 3.12, 5.992], [-0.912, 6.111, 6.153], [-6.055, 6.111, 6.153], [4.23, 6.111, 6.153], [9.373, 6.111, 6.153], [-4.086, 9.188, 6.252], [1.057, 2.955, 6.252], [1.057, 9.188, 6.252], [-4.086, 2.955, 6.252], [9.26, 6.112, 7.959], [4.117, 6.112, 7.959], [-6.168, 6.112, 7.959], [-1.026, 6.112, 7.959], [-4.287, 9.37, 8.02], [0.855, 3.137, 8.02], [0.855, 9.37, 8.02], [-4.287, 3.137, 8.02], [-4.254, 6.19, 8.099], [-9.396, 6.19, 8.099], [0.889, 6.19, 8.099], [6.032, 6.19, 8.099], [-0.87, 9.458, 8.186], [4.273, 3.225, 8.186], [4.273, 9.458, 8.186], [-0.87, 3.225, 8.186], [6.861, 4.545, 8.563], [1.718, 4.545, 8.563], [1.718, 10.778, 8.563], [-3.424, 4.545, 8.563], [-1.612, 7.791, 8.671], [-6.755, 7.791, 8.671], [3.53, 7.791, 8.671], [-1.612, 1.558, 8.671], [-1.671, 10.908, 8.729], [3.472, 4.675, 8.729], [-6.813, 4.675, 8.729], [-1.671, 4.675, 8.729], [-3.638, 7.921, 8.777], [1.504, 1.688, 8.777], [1.504, 7.921, 8.777], [6.647, 7.921, 8.777], [-1.472, 11.024, 10.498], [3.583, 4.796, 10.49], [-6.65, 4.794, 10.488], [-1.511, 4.812, 10.491], [-3.471, 7.762, 10.526], [1.693, 1.529, 10.528], [1.644, 7.822, 10.563], [6.809, 7.755, 10.522], [6.83, 4.667, 10.801], [1.622, 4.678, 10.647], [1.639, 10.891, 10.612], [-3.48, 4.631, 10.685], [-1.724, 7.691, 10.752], [-6.846, 7.65, 10.69], [3.387, 7.685, 10.716], [-1.725, 1.395, 10.727], [-4.257, 6.327, 11.15], [-9.38, 6.328, 11.152], [0.823, 6.392, 11.146], [5.924, 6.358, 11.056], [-0.94, 9.378, 11.295], [4.164, 3.117, 11.195], [4.213, 9.346, 11.203], [-0.931, 3.109, 11.16], [-0.922, 6.235, 11.324], [-6.01, 6.223, 11.261], [4.183, 6.229, 11.273], [9.436, 6.216, 11.298], [-4.163, 9.134, 11.325], [1.068, 2.938, 11.338], [1.075, 9.239, 11.483], [-4.06, 2.918, 11.39], [9.293, 6.183, 13.059], [4.036, 6.115, 13.035], [-6.22, 6.152, 13.012], [-1.123, 6.106, 13.082], [-4.259, 9.461, 13.05], [0.877, 3.137, 13.087], [0.933, 9.324, 13.263], [-4.278, 3.044, 13.148], [-9.357, 6.27, 13.371], [6.005, 6.236, 13.008], [-4.152, 6.275, 13.284], [0.956, 6.271, 13.189], [-0.792, 9.623, 13.508], [4.268, 3.268, 13.256], [4.259, 9.506, 13.186], [-0.886, 3.23, 13.144], [6.954, 4.692, 13.14], [1.735, 4.586, 13.521], [1.853, 10.689, 14.042], [-3.409, 4.504, 13.593], [-1.637, 7.843, 13.877], [-6.906, 7.813, 13.628], [3.374, 7.831, 13.686], [-1.821, 1.596, 13.462], [-1.769, 11.082, 13.896], [3.442, 4.693, 13.908], [-6.67, 4.732, 13.895], [-1.675, 4.614, 13.856], [-3.533, 8.366, 14.225], [1.464, 1.772, 14.047], [1.489, 7.879, 14.036], [6.489, 7.78, 13.991], [4.038, 14.976, 16.268], [-2.522, 17.809, 16.35], [-3.422, 21.633, 15.89], [1.273, 14.313, 15.853], [0.231, 18.294, 16.251], [-0.696, 22.241, 16.193], [3.217, 18.93, 16.266], [2.06, 22.935, 16.018], [6.01, 19.588, 15.673], [-5.315, 17.194, 16.291], [-1.555, 13.79, 16.309], [-7.07, 18.889, 16.33], [-3.408, 15.53, 16.421], [-4.442, 19.446, 16.408], [0.177, 12.082, 16.386], [-0.752, 16.092, 16.28], [-1.544, 20.001, 16.489], [2.242, 16.692, 16.313], [1.285, 20.527, 16.064], [4.972, 17.258, 16.254], [4.062, 21.204, 16.348], [7.799, 17.732, 16.269], [-5.799, 19.189, 18.3], [-2.02, 15.773, 18.29], [-3.002, 19.753, 18.283], [-8.581, 18.62, 18.19], [0.76, 16.346, 18.189], [-0.095, 20.321, 18.24], [3.592, 16.918, 18.257], [2.604, 20.892, 18.187], [6.368, 17.48, 18.197], [-4.855, 15.207, 18.255], [9.144, 18.04, 18.292], [2.595, 14.662, 18.217], [-3.928, 17.472, 18.312], [5.477, 15.228, 18.199], [-0.122, 14.084, 18.233], [-1.096, 18.058, 18.346], [-2.068, 21.999, 18.226], [1.727, 18.614, 18.226], [0.764, 22.591, 18.185], [4.527, 19.185, 18.29], [-6.752, 16.911, 18.281], [7.254, 19.726, 18.206], [4.036, 14.93, 20.254], [-2.51, 17.763, 20.254], [-3.444, 21.729, 20.254], [1.231, 14.363, 20.254], [0.296, 18.33, 20.254], [-0.639, 22.296, 20.254], [3.101, 18.896, 20.254], [2.166, 22.863, 20.254], [5.906, 19.463, 20.254], [-5.315, 17.196, 20.254], [-1.574, 13.796, 20.254], [-7.185, 18.896, 20.254], [-3.444, 15.496, 20.254], [-4.38, 19.463, 20.254], [0.296, 12.096, 20.254], [-0.639, 16.063, 20.254], [-1.574, 20.029, 20.254], [2.166, 16.63, 20.254], [1.231, 20.596, 20.254], [4.971, 17.196, 20.254], [4.036, 21.163, 20.254], [7.776, 17.763, 20.254], [-5.782, 19.18, 22.274], [-2.042, 15.78, 22.274], [-2.977, 19.746, 22.274], [-8.587, 18.613, 22.274], [0.763, 16.346, 22.274], [-0.172, 20.313, 22.274], [3.568, 16.913, 22.274], [2.633, 20.879, 22.274], [6.373, 17.48, 22.274], [-4.847, 15.213, 22.274], [9.178, 18.046, 22.274], [2.633, 14.646, 22.274], [-3.912, 17.48, 22.274], [5.438, 15.213, 22.274], [-0.172, 14.08, 22.274], [-1.107, 18.046, 22.274], [-2.042, 22.013, 22.274], [1.698, 18.613, 22.274], [0.763, 22.579, 22.274], [4.503, 19.18, 22.274], [-6.717, 16.913, 22.274], [7.308, 19.746, 22.274]]}, "notes_on_the_results": {"warnings": ["The ceramic's top, from which the height is taken, is at its highest O, and 0.50 Å above the bare face's. Of the atoms in its outer 1 Å, 6 of 16 O have risen by 0.26 to 0.50 Å, 5 of 8 Al have risen by 0.18 to 0.55 Å, 1 of 8 Li has risen by 0.17 Å, 2 of 16 O have sunk by 0.11 to 0.43 Å and 3 of 8 Li have sunk by 0.10 to 0.28 Å. The rest have kept their heights within 0.1 Å.", "The film lies on a reconstruction that, when bare, is 0.44 J/m² above the other. The work to part assumes that the face has time to rebuild as it's bared, and would be 1.19 J/m² if it hadn't. A film that is laid cold may stay on the lower reconstruction, where it takes 0.50 J/m² to part.", "The face's reconstructions come from short searches, so the film or the bare face may prefer yet another."], "why_null": "work_to_part_by_PET_MAD_J_per_m2 wasn't calculated for the slabs that give the work to part."}, "run_times": ["search of a film's placings with PET-MAD (216 atoms): 253 s on 16 vCPUs (AMD EPYC).", "r²SCAN+rVV10 relaxation of a slab, 5 runs (88 to 216 atoms): 87 to 577 s each on 16 vCPUs (AMD EPYC).", "r²SCAN+rVV10 single point of a bare slab, 2 runs (128 atoms): 95 to 117 s each on 16 vCPUs (Intel Xeon).", "r²SCAN+rVV10 single point of a bare film in the DFT code, 2 runs (88 atoms): 55 to 101 s each on 16 vCPUs (AMD EPYC, Intel Xeon).", "r²SCAN+rVV10 single point of a joined cell, 2 runs (216 atoms): 66 to 153 s each on 32 vCPUs (Intel Xeon).", "r²SCAN+rVV10 single point of a crystal (16 atoms): 6 s on 16 vCPUs (Intel Xeon).", "HSE06 single point of a crystal (16 atoms): 14 s on 16 vCPUs (Intel Xeon).", "search of a film's placings with PET-MAD (216 atoms): 271 s on 16 vCPUs (AMD EPYC).", "r²SCAN+rVV10 relaxation of a joined cell (216 atoms): 145 s on 32 vCPUs (AMD EPYC).", "r²SCAN+rVV10 relaxation of a bare slab, 2 runs (128 atoms): 243 to 618 s each on 16 vCPUs (AMD EPYC, Intel Xeon).", "r²SCAN+rVV10 relaxation of a bare film in the DFT code, 2 runs (88 atoms): 215 to 360 s each on 16 vCPUs (Intel Xeon)."]}